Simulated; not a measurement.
{"formula": "PrFe(CN)6·4H2O", "space_group": "Cmcm", "property": "effective masses", "method": {"name": "r²SCAN+rVV10 without spin–orbit coupling or phonons, as the bare bands' conductivity masses, averaged over each edge's carriers at 300 K", "program": "Our DFT code and BoltzTraP2 26.3.1"}, "notes": ["A carrier's mass is the harmonic mean over directions.", "The distance to the next band is the least at one k-point, among the states within 0.1 eV of the edge.", "Real 4f levels, which are left out, can lie within the gap, and then take the place of a band edge.", "The moments are held in their order, which a real crystal may have lost at 300 K. Another order, even of nearly the same energy, can halve or double a heavy mass.", "Values are capped at 50 mₑ. A heavier mass is only rough, and the interpolation's noise can make it far too light.", "Coordinates of k are in the reciprocal axes of the conventional cell.", "The remaining notes are on the crystal's structure and ground state.", "Pr is calculated as trivalent, with its 4f electrons held in the core, so their moment and levels are left out. Its PAW file is pslibrary's, regenerated with an added f projector that was set by agreement with VASP.", "Pr's filled 4f level can really lie above the anions' bands, and narrow the gap greatly.", "Without a U, the gap in r²SCAN+rVV10 of a compound with moments on an open d shell can be several times too narrow.", "r²SCAN+rVV10 can choose the wrong magnetic order, or give one to a crystal that really has none."], "caution": "Some of these results are doubtful; see the notes after them.", "values": {"electron_mass_mₑ": 6.8, "electron_masses_by_direction_mₑ": {"along a": 2.8, "along b": 11, "along c": "over 50"}, "electron_density_of_states_mass_mₑ": 5.6, "effective_density_of_conduction_states_at_300_K_per_cm3": 3.3e+20, "conduction_bottom_at": "Γ", "distance_to_the_next_conduction_band_of_its_spin_eV": 3.32, "hole_mass_mₑ": 7.3, "hole_masses_by_direction_mₑ": {"along b": 3.8, "along a": 6.7, "along c": "over 50"}, "hole_density_of_states_mass_mₑ": 5.6, "effective_density_of_valence_states_at_300_K_per_cm3": 3.3e+20, "valence_top_at": "zone-boundary point k = (0, 1, 0)", "distance_to_the_next_valence_band_of_its_spin_eV": 0.01}, "structure": {"cell": {"a": 7.508, "b": 12.775, "c": 13.543}, "sites": [["Pr", "4c", 0, 0.3199, 0.25], ["Fe", "4a", 0, 0, 0], ["C", "8f", 0, 0.1381, 0.051], ["C", "16h", 0.1831, 0.0437, 0.5877], ["O", "8f", 0, 0.3488, 0.6032], ["O", "8g", 0.2403, 0.7035, 0.25], ["N", "8f", 0, 0.2229, 0.0826], ["N", "16h", 0.2019, 0.4287, 0.1388], ["H", "8f", 0, 0.3159, 0.5384], ["H", "8f", 0, 0.4236, 0.5923], ["H", "16h", 0.1683, 0.3139, 0.692]], "relaxed_in": "r²SCAN+rVV10", "starting_structure": "a measured one from the Crystallography Open Database"}, "ground_state": {"method": "r²SCAN+rVV10", "program": "our DFT code", "energy_above_hull_meV_per_atom": 259, "magnetic_order_without_4f_moments": "antiferromagnetic", "kind_of_order_is_decided_in_this_method": false}, "notes_on_the_results": {"notes": ["Electrons, whose edge lies at Γ: 2.84 mₑ along a, 11.4 along b and 14000 along c, with a harmonic mean of 6.81. Their density-of-states mass, with all bands and valleys, is 5.61 mₑ. At the edge's own wavevector, the next band of its spin lies 3.44 eV higher. Among the states within 0.1 eV of the edge, that vertical distance falls to about 3.32 eV.", "Holes, whose edge lies at the zone-boundary point k = (0, 1, 0): 3.81 mₑ along b, 6.68 along a and 11000 along c, with a harmonic mean of 7.28. Their density-of-states mass, with all bands and valleys, is 5.60 mₑ. At the edge's own wavevector, the next band of its spin lies 0.20 eV lower. Among the states within 0.1 eV of the edge, that vertical distance falls to about 0.01 eV.", "HSE06 puts the valence top at zone-boundary point k = (0, 1, 0.5), so the holes' masses may differ from these.", "The gap of these bands, 0.81 eV, is well under HSE06's, 2.95, but HSE06 can overstate the gaps of such compounds, so either may be the nearer.", "The remaining notes are on the crystal's structure and ground state.", "The magnetic order is undecided, since the lowest states are too close to rank with confidence.", "The gap depends on the order: in r²SCAN+rVV10 and on the same k-points, another state, with a net moment of 1.0 μB per formula unit, has a gap that is 0.10 eV narrower."], "on_the_method": {"known_error": "We have no test on magnets or on bands as narrow as its electrons' and holes', whose masses depend strongly on the functional, and whose real carriers often hop as small polarons."}}, "run_times": {"this_property": ["Our DFT code, r²SCAN+rVV10 single point with band energies, 4 runs (52 atoms, 75 k-points, spin-polarised): from 60 s (bands at 34 k-points) to 4.1 min (bands at 320 k-points) on 16 vCPUs, summing to 9.5 min.", "BoltzTraP2, band interpolation and Boltzmann transport (52 atoms, 6 bands, 182 irreducible k-points): 2 s on 4 vCPUs (AMD EPYC).", "Together these used 2.5 vCPU-hours."]}}